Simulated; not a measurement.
{"formula": "W5B21", "space_group": "P6_3/m", "property": "relaxed structure and ground state", "method": {"name": "optB86b-vdW", "program": "VASP 6.6.1", "in_general": "The crystal is relaxed with density functional theory in VASP, a plane-wave PAW code, using optB86b-vdW, a nonlocal van der Waals functional, with spin. DFT starts from a learned potential's guess (PET-MAD or PET-OMat) where that lies near the starting structure, and from the starting structure too where the guess goes far. A few collinear magnetic orders are tried wherever a moment survives, and the relaxation keeps the starting symmetry unless such an order lowers it. All this is at 0 K, for perfectly ordered crystals, without zero-point energy, spin–orbit coupling or a Hubbard U. VASP gives the energies, forces and stresses, and our own optimiser moves the atoms and the cell, with the stress corrected for the finite cutoff.", "caveats": ["The compound usually called WB₄ is really about WB₄.₂, with triangles of B in place of a third of the W on one site, at random. This is an ordered model of it. Stoichiometric WB₄, made under high pressure, is calculated apart."]}, "values": {"volume_Å3_per_atom": 8.56, "density_g_per_cm3": 8.55, "formation_energy_eV_per_atom": -0.223, "band_gap_eV": 0.0, "magnetic_order": "none"}, "structure": {"cell": {"a": 8.99, "c": 6.359}, "sites": [["W", "2a", 0, 0, 0.25], ["W", "2c", "1/3", "2/3", 0.25], ["W", "6h", -0.0014, 0.3351, 0.25], ["B", "6h", 0.5474, 0.3363, 0.25], ["B", "12i", 0.1109, 0.2226, 0.002], ["B", "12i", 0.1108, 0.5539, -0.005], ["B", "12i", 0.2197, 0.4437, -0.0036]], "relaxed_in": "optB86b-vdW", "starting_structure": "a guess, made by ordering the partly filled sites of the structure that Lech et al. measured in 2015", "before_relaxation": {"space_group": "P6_3/m", "cell": {"a": 9.008, "c": 6.336}, "sites": [["W", "2a", 0, 0, 0.25], ["W", "2c", "1/3", "2/3", 0.25], ["W", "6h", 0, 0.3333, 0.25], ["B", "6h", 0.5479, 0.3333, 0.25], ["B", "12i", 0.1106, 0.2211, 0], ["B", "12i", 0.1122, 0.5561, 0], ["B", "12i", 0.2228, 0.4455, 0]]}}, "notes_on_the_results": {"notes": ["Relaxed W₅B₂₁: space group P6_3/m, 52 atoms in the primitive cell, 8.56 Å³ per atom, 8.55 g/cm³", "Neighbours: W1 and W2 have 12 B at 2.34 to 2.37 Å and 3 W at 3.00 to 3.02 Å. W3 has 14 B at 2.32 to 2.64 Å and 2 W at 3.00 and 3.02 Å. B1 has 6 B (2 at 1.82, 2 at 1.84 and 2 at 1.88 Å) and 2 W at 2.58 and 2.64 Å. B2 has 3 B (1 at 1.72 and 2 at 1.73 Å) and 4 W (1 at 2.34, 2 at 2.36 and 1 at 2.37 Å). B3 and B4 have 4 B at 1.71 to 1.84 Å and 3 W at 2.32 to 2.37 Å.", "Formation energy: −0.223 eV per atom, from bcc W (space group Im-3m) and α-rhombohedral B (space group R-3m).", "Magnetism: no moments survive from a start with parallel spins.", "Band gap (optB86b-vdW): none, so it is a metal. The density of states at the Fermi level, averaged over about 0.1 eV, is 0.12 per eV per atom."]}, "run_times": {"this_calculation": ["The learned potential PET-MAD, first guess at the structure, which DFT may not use (52 atoms): 17 s on 4 vCPUs (Intel Xeon).", "VASP, optB86b-vdW single point, 2 runs (52 atoms): 2.1 min (12 k-points, spin-polarised, light settings) and 9.7 min (175 k-points) on 32 vCPUs.", "The learned potential PET-OMat, finite-difference Hessian to precondition DFT's relaxation (52 atoms): 13 s on 4 vCPUs (AMD EPYC).", "VASP, optB86b-vdW relaxation (52 atoms, 80 k-points, 5 steps): 18 min on 32 vCPUs (Intel Xeon).", "VASP, optB86b-vdW single point with band energies (52 atoms, 150 k-points, bands at 54 k-points): 10 min on 32 vCPUs (AMD EPYC).", "Together these used 21 vCPU-hours."]}}